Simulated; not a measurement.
{"formula": "SmMgPt", "space_group": "P-62m", "property": "vacancy", "of": {"defect": "Mg vacancy", "charge": 0}, "method": {"name": "r²SCAN supercell, relaxed in a fixed cell", "program": "our DFT code", "known_error": "In 25 pure metals the vacancy's energy was 0.3 eV from the measured one on average and up to 1.1 eV off; no alloy or metallic compound was checked, and of magnetic compounds only two oxides, whose O vacancies were 0.3 and 0.9 eV too high."}, "notes": ["It is in a supercell of 54 atoms that repeats every 11.1 Å.", "The 4f electrons of Sm are held in the core, so their moments are left out, and their number can't change beside a vacancy.", "In the compound the chemical potential of Mg is at most its element's, and wherever it is lower, the vacancy costs less by as much.", "The values leave out spin–orbit coupling.", "The remaining notes are on the crystal's structure and ground state.", "Sm is calculated as trivalent, with its 4f electrons held in the core, so their moment and levels are left out. Its PAW file is pslibrary's, regenerated with an added f projector that was set by agreement with VASP.", "The ground state's values with spin–orbit coupling are our DFT code's without it, plus the changes that VASP finds in r²SCAN, since our DFT code can't add it with our PAW files that hold 4f electrons in the core."], "structure": {"cell": {"a": 7.466, "c": 4.092}, "sites": [["Sm", "3f", 0.4119, 0, 0], ["Mg", "3g", 0.7588, 0, 0.5], ["Pt", "1a", 0, 0, 0], ["Pt", "2d", "1/3", "2/3", 0.5]], "relaxed_in": "r²SCAN", "starting_structure": "a measured one from the Crystallography Open Database"}, "values": {"formation_energy_with_its_atom_put_in_its_element_eV": 1.4, "the_same_with_no_atom_moved_eV": 1.59, "element_as": "hcp Mg (space group P6_3/mmc)", "change_of_net_moment_without_4f_moments_muB": 0.0}, "ground_state": {"method": "r²SCAN", "program": "our DFT code", "energy_above_hull_meV_per_atom": 0, "magnetic_order_without_4f_moments": "none"}, "notes_on_the_results": {"notes": ["Relaxing moves the nearest atoms: 4 Pt by 0.11 Å outwards on average; 2 Mg by 0.03 Å inwards.", "A learned potential (PET-OMat) gave DFT its first guess, and found no other low minimum by pushing the atoms around this vacancy."]}, "run_times": {"this_property": ["The learned potential PET-OMat, relaxations of a supercell with a vacancy (53 atoms, 1 defect position): 29 s on 16 vCPUs (AMD EPYC).", "Our DFT code, r²SCAN relaxation in a fixed cell, 2 runs (3×3×3 k-mesh, 4 steps): 85 s (53 atoms) and 2.0 min (54 atoms) on 16 vCPUs (Intel Xeon).", "Our DFT code, r²SCAN single point, 5 runs: from 53 s (9 atoms, 1,050 k-points) to 5.7 min (53 atoms, 175 k-points) on 16 vCPUs (Intel Xeon), summing to 14 min.", "Our DFT code, r²SCAN single point (9 atoms, 162 k-points): 20 s on 4 vCPUs (Intel Xeon).", "Together these used 4.9 vCPU-hours.", "Its runs, timed or not, include those on the perfect crystal, but not any shared ones behind its element's energy."]}}